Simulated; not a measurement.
{"formula": "C19H16F4O", "space_group": "P-1", "property": "refractive index and optical absorption", "method": {"name": "r²SCAN+rVV10 by independent particles, moved to HSE06's gap, without excitons, local fields, phonons or spin–orbit coupling", "program": "dft", "known_error": "In our tests on three crystals of molecules or rare-gas atoms the refractive index was 6 to 9% too high, partly because their relaxed cells are denser than the measured ones."}, "notes": ["Local fields, which are strong in a molecule or a molecular ion, would lower the index most along its bonds, and can halve the birefringence, though they hardly changed a carbonate's.", "The onsets rest on HSE06's gap, which is too narrow in such crystals, and leave out excitons, which lower a real edge and so take back much of that error, or reverse it. In our two tests, that gap lay 0.3 and 0.4 eV above the measured edge of absorption.", "Coordinates of k are in the reciprocal axes of the conventional cell.", "The remaining notes are on the crystal's structure and ground state.", "In a crystal of molecules, the gap in r²SCAN+rVV10 was typically 35 to 45% narrower than by G₀W₀ in our tests."], "structure": {"cell": {"a": 8.32, "b": 10.146, "c": 10.323, "alpha": 64.17, "beta": 76.81, "gamma": 86.6}, "sites": [["C", "2i", 0.0181, 0.0318, 0.1479], ["C", "2i", 0.0125, 0.0611, 0.7], ["C", "2i", 0.0683, 0.8058, 0.3549], ["C", "2i", 0.0599, 0.8364, 0.903], ["C", "2i", 0.123, 0.019, 0.6011], ["C", "2i", 0.1386, 0.6927, 0.4064], ["C", "2i", 0.1661, 0.7943, 0.8036], ["C", "2i", 0.1895, 0.462, 0.6097], ["C", "2i", 0.1975, 0.8858, 0.6529], ["C", "2i", 0.2224, 0.5626, 0.4606], ["C", "2i", 0.2578, 0.4268, 0.0339], ["C", "2i", 0.2726, 0.3335, 0.6623], ["C", "2i", 0.2793, 0.2886, 0.1681], ["C", "2i", 0.3471, 0.526, 0.3664], ["C", "2i", 0.3956, 0.2975, 0.5671], ["C", "2i", 0.4047, 0.1863, 0.1327], ["C", "2i", 0.4154, 0.0511, 0.2738], ["C", "2i", 0.4307, 0.3992, 0.4178], ["C", "2i", 0.4712, 0.063, 0.7472], ["H", "2i", 0.036, 0.7653, 0.0205], ["H", "2i", 0.1031, -0.0005, 0.0715], ["H", "2i", 0.1468, 0.0916, 0.4841], ["H", "2i", 0.1598, 0.2285, 0.2247], ["H", "2i", 0.1656, 0.4945, 0.0664], ["H", "2i", 0.2243, 0.6903, 0.8433], ["H", "2i", 0.2168, 0.4006, 0.9542], ["H", "2i", 0.2806, 0.853, 0.576], ["H", "2i", 0.2919, 0.9987, 0.3288], ["H", "2i", 0.3168, 0.3185, 0.2471], ["H", "2i", 0.3428, 0.0218, 0.7936], ["H", "2i", 0.3739, 0.4921, 0.9773], ["H", "2i", 0.3673, 0.1546, 0.0545], ["H", "2i", 0.4562, 0.0841, 0.3496], ["H", "2i", 0.4739, 0.7563, 0.9224], ["H", "2i", 0.4895, 0.8927, 0.1848], ["O", "2i", 0.4864, 0.1796, 0.5988], ["F", "2i", 0.0726, 0.4888, 0.7064], ["F", "2i", 0.2306, 0.2441, 0.8073], ["F", "2i", 0.3893, 0.6178, 0.223], ["F", "2i", 0.4481, 0.6283, 0.6762]], "relaxed_in": "r²SCAN+rVV10", "starting_structure": "a measured one from the Crystallography Open Database"}, "values": {"refractive_index_at_long_wavelengths": 1.79, "electronic_permittivity": 3.26, "refractive_index_at_589_nm": 1.87, "refractive_index_at_589_nm_by_polarisation": {"at 38° from a": 1.51, "at 35° from c": 1.78, "at 42° from b": 2.33}, "birefringence_at_long_wavelengths": 0.633, "birefringence_at_589_nm": 0.82, "abbe_number": 10, "onset_of_direct_absorption_at_1_per_μm_eV": 3.57, "onset_above_band_gap_eV": 0.1, "onset_of_direct_absorption_at_10_per_μm_eV": 3.57, "direct_absorption_at_589_nm_per_μm": 0, "efficiency_of_an_ideal_solar_cell_0.5_μm_thick_by_direct_absorption_percent": 1.0}, "ground_state": {"method": "r²SCAN+rVV10", "program": "dft", "energy_above_hull_meV_per_atom": 277, "magnetic_order": "none"}, "notes_on_the_results": {"notes": ["Every transition is moved up by 0.65 eV, which makes the least direct gap 3.57 eV, as in HSE06. The band gap in HSE06 is 3.47 eV, and without phonons nothing is absorbed between the two.", "The transition across r²SCAN+rVV10's least direct gap, at a point near k = (−0.33, 0.33, 0.08), is allowed: its Kane energy 2|p|²/m is 2.36 eV, as a mean over polarisations.", "Some polarisation reaches 1 per μm at 3.57 eV, but from 4.08 to 4.40 eV none does, and only at 4.71 eV do they all. The first polarisation lies at 46° from b and the last at 34° from a, 85° apart. In between, the strongest absorption falls back to 0.00 per μm, at 4.18 eV.", "Up to 11 eV, the mean ε₂, smoothed by 0.1 eV, has 5 peaks, of which the lowest in energy and the most prominent are 7.4 at 3.6 eV, 1.7 at 5.0 eV, 3.1 at 6.0 eV and 2.5 at 7.7 eV.", "The mean indices, the absorption, its onsets and the efficiency are from n and k averaged over the three principal polarisations, whose permittivities are the eigenvalues of the complex tensor. The electronic permittivity is the mean of those eigenvalues in the static limit, and so needn't be the mean index squared.", "At photon energies where a polarisation has a negative ε₁ and an ε₂ under 0.05, it reflects light and hardly absorbs it, so its k counts as zero in the absorption, the onsets and the efficiency.", "The remaining notes are on the crystal's structure and ground state.", "Its volume ends 7% smaller than in the measured structure from which it began. The calculation leaves out thermal and zero-point expansion."]}, "run_times": {"this_property": ["HSE06 single point with band energies (80 atoms, 12 k-points, bands at 7 k-points): 64 s on 32 vCPUs (Intel Xeon).", "r²SCAN+rVV10 single point with independent-particle optics (80 atoms, 36 k-points, 314 bands, k·p interpolation between the k-points): 1.8 min on 16 vCPUs (Intel Xeon).", "r²SCAN+rVV10 single point with independent-particle optics (80 atoms, 36 k-points, 1 k-point for the optics, 111 empty bands): 77 s on 16 vCPUs (Intel Xeon).", "Together these used 83 vCPU-minutes."]}}